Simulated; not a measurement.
{"formula": "NiCuSb2", "space_group": "P-3m1", "property": "surface energy and work function", "of": {"face": "(1 0 -1 0)", "termination": "Sb, with NiCu at 1.17 Å beneath it as cut"}, "method": {"name": "r²SCAN on a slab", "program": "dft", "known_error": "In our r²SCAN tests, work functions were 0.2 eV too low on average and up to 0.7 (37 faces of 16 crystals), and five elements' mean surface energies within 21% of measurement; compounds' are untested."}, "notes": ["The slab has no spin, so any moment that Ni would take up at the face is left out.", "The surface stress is rough: in our test on one face of a metal, it went from 0.8 to 1.9 N/m with the mesh and the thickness.", "The cut breaks 9.6 Cu–Sb (2.73 Å) and 9.6 Ni–Sb (2.61 Å) bonds per nm², for the two new faces together.", "The slab is bare and stoichiometric. A learned potential (PET-OMat) chose its cut and starting positions, from which r²SCAN relaxed it. A reconstruction may have been missed, and no other thickness was tried.", "The values leave out spin–orbit coupling."], "structure": {"cell": {"a": 4.064, "c": 5.109}, "sites": [["Ni", "1a", 0, 0, 0], ["Cu", "1b", 0, 0, 0.5], ["Sb", "2d", "1/3", "2/3", 0.2255]], "relaxed_in": "r²SCAN", "starting_structure": "a measured one from the Crystallography Open Database", "slab": {"atoms": 16, "thickness_A": 14.1, "surface_cell": {"a": 4.06, "b": 5.11, "gamma": 90.0}}}, "values": {"surface_energy_J_per_m2": 0.72, "work_function_eV": 4.59, "tensile_surface_stress_averaged_over_directions_N_per_m": 0.5, "outer_atoms_move_out_from_slab_middle_A": {"Sb": -0.17}}, "ground_state": {"method": "r²SCAN", "program": "dft", "energy_above_hull_meV_per_atom": 14, "magnetic_order": "none"}, "run_times": {"this_property": ["The learned potential PET-OMat, first guess at the structure, which DFT may not use (4 atoms): 11 s on 4 vCPUs (AMD EPYC).", "The learned potential PET-OMat, screening and relaxations of candidate slabs, 4 runs (at most 112 atoms): from 23 s (1 face) to 2.4 min (12 faces) on 16 vCPUs, summing to 3.8 min.", "r²SCAN relaxation in a fixed cell, 5 runs (cell with vacuum): from 8 s (12 atoms, 81 k-points, 4 steps) to 74 s (24 atoms, 54 k-points, 4 steps) on 16 vCPUs, summing to 3.2 min.", "r²SCAN single point, 6 runs: from 19 s (8 atoms, 1,456 k-points) to 2.7 min (40 atoms, 63 k-points, cell with vacuum) on 16 vCPUs, summing to 5.2 min.", "r²SCAN single point, 4 runs: from 9 s (4 atoms, 2,548 k-points) to 1.9 min (4 atoms, 4,508 k-points) on 4 vCPUs, summing to 3.0 min.", "Together these used 3.5 vCPU-hours.", "These runs were for 5 cuts of its faces together."]}}